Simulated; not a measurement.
{"title": "CF₄ breaking its C–F bond, on bare TaC(100)", "sort": "an etchant's dissociation", "process": "chemical etching, by neutral molecules or atoms in a vacuum, with no ions, light or solvent", "equation": "the surface + CF₄(g) → CF₂ (on 1 Ta) + 2 F (each on 1 Ta)", "notation": "A star marks an atom that is bound to the rest of the solid, a dot a dangling bond, and (g) one molecule or atom in the gas.", "surface": "bare TaC(100).", "molecules": ["CF₄, carbon tetrafluoride"], "series": [{"series": "A molecule breaks one of its bonds on a bare surface (the surface: bare TaC(100))", "what_changes": "the etchant", "here": "CF₄"}, {"series": "A molecule breaks one of its bonds on a bare surface (the etchant: CF₄)", "what_changes": "the surface and its site", "here": "bare TaC(100)"}], "method": {"slab": "The slab was cut from the bulk crystal, with 4 atomic layers. The lowest 2 are held at the bulk's places. For this record DFT relaxed all but the 52 held atoms of the slab's 104 (Ta₅₂C₅₂), in a periodic cell of 11.35 by 11.35 Å at 90° (1.29 nm²) that is 25 Å high.", "dft": "Plane-wave PAW DFT, with a cutoff of 570 eV (around which the plane waves fade out), a 4×4 mesh of k-points shifted from Γ by 0.5 and 0.5 of a step, Gaussian smearing of 0.2 eV and a dipole correction. Each gas is one molecule in a box, at the same cutoff. Structures were converged on r²SCAN+rVV10's own forces, to 0.03 eV/Å unless a doubt says otherwise, by our optimiser, in which a learned potential only chooses the next point. Each energy is then a single point with a search for lower electronic states, magnetic ones included. The values in rev-vdW-DF2 and RPBE are such single points on r²SCAN+rVV10's structures, and not those methods' own minima or saddles. RPBE has no dispersion term, so can put a state that dispersion binds, as it does a large adsorbed molecule, far too high.", "search": "Paths were searched with the potential PET-MAD (PET-MAD-S 1.6, learned from r²SCAN without spin), with D3(BJ) added. From 3 choices of reacting atoms it relaxed 105 poses with the bonds half made, tried to climb from 16 of them to saddles, and drove the bonds from 10 other starts, and found 18 paths, repeats included. The choices were of these sorts: with only F drawn to Ta; with F drawn to Ta and C to C; with F drawn to Ta and C to Ta. One of the lowest paths was then tried in DFT. Each saddle has a negative curvature in DFT, and was followed down on both sides. A lower path, or another reaction altogether, may exist. Any barrier between the gas and the path's start wasn't searched for in DFT. Beside those counts, a second search from 31 new starts, with another learned potential, offered DFT one further path. The path that is given came from it. The lowest product was sought from poses of the whole gas, and then by 385 relaxations in another learned potential, with the fragments set down at random sites or as in like cases' products. DFT relaxed 9 of the forms that those searches gave. The times that are listed leave out those searches' runs on the potentials.", "zero_point_terms": "They are harmonic, from the vibrations of 11 atoms at and around the reacting bonds, with all the others held.", "warnings": "The optimiser's points go through the program's interface for dynamics, which can warn of a trajectory's energy whenever the search jumps to an unrelated structure. A real change of electronic state at a given structure shows against its single point, and is then listed as a doubt."}, "known_errors": ["This sort of step hasn't been checked against measurements. Where 17 saddles from the same search were set against experiments, mostly for small molecules on silicon and metals, r²SCAN+rVV10's energy from the gas was off by 0.38 eV on average (70% of their mean size), and too low in 16. In a related check of 14 measured bonds of H, O, Cl and I atoms to metals, r²SCAN+rVV10 overbound by a mean 12% (28% in the four with a halogen), where RPBE erred by 5%.", "In a random 44 steps with a whole barrier, a harder search from another seed moved that by a mean 0.04 eV (3%), and lowered no highest saddle by over 0.05 eV, but in two it found only a barrier 0.3 or 0.5 eV (5 or 48%) higher. Of eight with a partial or stray path, it lowered one by 1.05 eV (75% of those barriers' mean). Of 11 with no barrier, it gave a saddle in one. ", "Energies are electronic ones, extrapolated to no smearing, with no zero-point, thermal or entropy terms and no spin–orbit coupling. They hold for this slab and coverage, and the slab's size wasn't varied for this case."], "doubts": ["Some of these results are doubtful; see the notes after them."], "reacting_bonds": {"mechanism_searched": "One C–F bond parts. The halves were drawn towards open atoms of the surface, but are free to end anywhere, or to part further.", "site_and_mechanism": "with only F drawn to Ta", "bonds_to_break": ["F106–C105"], "pairs_that_the_search_drew_together": ["Ta79–F106"]}, "outcome": "One saddle was found on the path. The lowest product found with no other bond of the gas parted is CF₃ (on 2 Ta) + F (on 1 Ta).", "values": [{"quantity": "barrier", "definition": "The energy of the saddle less that of the path's start.", "eV": {"r²SCAN+rVV10": 1.0, "rev-vdW-DF2": 0.88, "RPBE": 0.99}, "agreement": "The slab's 2 methods with dispersion span 0.12 eV, or 12% of r²SCAN+rVV10's value.", "zero_point_term_to_add_eV": {"r²SCAN+rVV10": -0.08}}, {"quantity": "saddle's energy from the gas", "definition": "The energy of the saddle less that of the reactants apart. It's negative where the saddle lies below the gas's level.", "eV": {"r²SCAN+rVV10": 0.71, "rev-vdW-DF2": 0.71, "RPBE": 1.2}, "agreement": "The slab's 2 methods with dispersion agree on the sign, and span 0.00 eV, or 0% of r²SCAN+rVV10's value. RPBE, without dispersion, has the same sign as r²SCAN+rVV10.", "zero_point_term_to_add_eV": {"r²SCAN+rVV10": -0.06}}, {"quantity": "reverse barrier", "definition": "The energy of the saddle less that of the path's end.", "eV": {"r²SCAN+rVV10": 3.9, "rev-vdW-DF2": 3.64, "RPBE": 3.57}, "agreement": "The slab's 2 methods with dispersion span 0.26 eV, or 7% of r²SCAN+rVV10's value.", "zero_point_term_to_add_eV": {"r²SCAN+rVV10": 0.02}}, {"quantity": "largest rise", "definition": "Each method's own largest rise from one state to a later one, between the reactants and the products, among the states that it calculated. In r²SCAN+rVV10 it's from the path's start to the saddle.", "eV": {"r²SCAN+rVV10": 1.0, "rev-vdW-DF2": 0.88, "RPBE": 1.2}, "agreement": "The slab's 2 methods with dispersion span 0.12 eV, or 12% of r²SCAN+rVV10's value.", "zero_point_term_to_add_eV": {"r²SCAN+rVV10": -0.08}}, {"quantity": "adsorption energy", "definition": "The energy of the path's start less that of the reactants apart. It's negative where the gas binds, before it reacts. Only places near the reacting sites were searched.", "eV": {"r²SCAN+rVV10": -0.29, "rev-vdW-DF2": -0.17, "RPBE": 0.2}, "agreement": "The slab's 2 methods with dispersion agree on the sign, and span 0.12 eV, or 41% of r²SCAN+rVV10's value. RPBE, without dispersion, has the opposite sign to r²SCAN+rVV10.", "zero_point_term_to_add_eV": {"r²SCAN+rVV10": 0.02}}, {"quantity": "reaction energy", "definition": "The energy of the path's end less that of the reactants apart. It's negative where the step releases energy. The product is the minimum in which this path ends, and may not be the lowest.", "eV": {"r²SCAN+rVV10": -3.18, "rev-vdW-DF2": -2.93, "RPBE": -2.38}, "agreement": "The slab's 2 methods with dispersion agree on the sign, and span 0.25 eV, or 8% of r²SCAN+rVV10's value. RPBE, without dispersion, has the same sign as r²SCAN+rVV10.", "zero_point_term_to_add_eV": {"r²SCAN+rVV10": -0.08}}, {"quantity": "reaction energy to the lowest product found, with no further reaction", "definition": "The energy of the same bond's splitting, to the lowest product of a separate search over sites and conformers, which a learned potential proposed and DFT relaxed. No path to that product was calculated. This case's series take this value. In it C105 is bonded to F109, F108, F107 and Ta87; F106 is bonded to Ta79. The path's own product is lower, but has reacted further.", "eV": {"r²SCAN+rVV10": -2.47, "rev-vdW-DF2": -2.23, "RPBE": -1.59}, "agreement": "The slab's 2 methods with dispersion agree on the sign, and span 0.24 eV, or 10% of r²SCAN+rVV10's value. RPBE, without dispersion, has the same sign as r²SCAN+rVV10."}], "rate_constants": {"about": "log₁₀ of rates in s⁻¹ over one saddle at one site, by harmonic transition-state theory. Each takes its method's energies, and r²SCAN+rVV10's quantum vibrations of the atoms that the zero-point terms cover, with those under 50 cm⁻¹ raised to that. The spread is that of the methods with dispersion. It isn't the whole error, since tunnelling, other paths, anharmonic motion and the other atoms' entropy are left out. None is given where a barrier is too low for the theory, or from a molecule that the method binds by under 3kT. They haven't been checked against measurements, and aren't rates of growth or etching.", "tables": [{"of": "From the gas over the saddle. It's for a free site and an ideal gas at 1 Torr, and holds while adsorbed molecules mostly desorb again. None is given where they would mostly fill the site.", "rates": [{"celsius": 25, "log10_per_second": {"r²SCAN+rVV10": -9.1, "rev-vdW-DF2": -9.0, "RPBE": -17.2}, "spread_in_decades": 0.1}, {"celsius": 250, "log10_per_second": {"r²SCAN+rVV10": -3.7, "rev-vdW-DF2": -3.7, "RPBE": -8.4}, "spread_in_decades": 0.0}, {"celsius": 600, "log10_per_second": {"r²SCAN+rVV10": -0.6, "rev-vdW-DF2": -0.6, "RPBE": -3.4}, "spread_in_decades": 0.0}]}, {"of": "From the path's start over the saddle. The molecule can desorb instead, so this doesn't rank gases by how readily they react.", "rates": [{"celsius": 25, "log10_per_second": {"r²SCAN+rVV10": -3.3, "rev-vdW-DF2": -1.1, "RPBE": null}, "spread_in_decades": 2.2}, {"celsius": 250, "log10_per_second": {"r²SCAN+rVV10": 3.7, "rev-vdW-DF2": 4.9, "RPBE": null}, "spread_in_decades": 1.2}, {"celsius": 600, "log10_per_second": {"r²SCAN+rVV10": 7.5, "rev-vdW-DF2": null, "RPBE": null}}]}, {"of": "Backwards from the path's end over the saddle.", "rates": [{"celsius": 25, "log10_per_second": {"r²SCAN+rVV10": -53.6, "rev-vdW-DF2": -49.2, "RPBE": -48.1}, "spread_in_decades": 4.4}, {"celsius": 250, "log10_per_second": {"r²SCAN+rVV10": -25.1, "rev-vdW-DF2": -22.6, "RPBE": -21.9}, "spread_in_decades": 2.5}, {"celsius": 600, "log10_per_second": {"r²SCAN+rVV10": -9.9, "rev-vdW-DF2": -8.4, "RPBE": -8.1}, "spread_in_decades": 1.5}]}]}, "states": {"about": "All of these are r²SCAN+rVV10's, unless a key names another method. An atom's number is its place in the cell, and a bonded neighbour is any atom within about 1.3 times the sum of the covalent radii, which at a saddle can be a mere contact. Energies count from the surface before the step, with any arriving gas far away. An imaginary wavenumber is from DFT's curvature along a direction that the optimiser's model gave, so its size is a lower limit. Atoms' moments are Hirshfeld's. Where a molecule has no bound empty level, its LUMO is a state of its box. A d band's centre is taken from 10 eV below the Fermi level to 5 eV above. The dipole is the whole cell's, and is positive where its positive end is on top.", "in_order": [{"state": "the surface before the step", "is": "a minimum", "bonded_neighbours_Å": {"Ta79": "C66 2.07, C104 2.23, C101 2.23, C92 2.23, C102 2.23"}, "bader_charges_e": {"Ta79": 1.97}, "work_function_eV": 3.61, "d_band_centres_from_the_fermi_level_eV": {"Ta79": 0.15}, "dipole_e_Å": -0.22}, {"state": "the arriving gas", "is": "a molecule of CF₄", "lengths_Å": {"F106–C105": 1.32}, "bonded_neighbours_Å": {"C105": "F107 1.32, F106 1.32, F109 1.32, F108 1.32", "F106": "C105 1.32"}, "bader_charges_e": {"C105": 2.66, "F106": -0.66}, "homo_lumo_gap_eV": {"r²SCAN+rVV10": 10.81}}, {"state": "the path's start", "is": "a minimum", "energy_eV": -0.29, "lengths_Å": {"F106–C105": 1.34, "Ta79–F106": 2.83}, "bonded_neighbours_Å": {"Ta79": "C66 2.08, C104 2.23, C102 2.23, C92 2.23, C101 2.23", "C105": "F107 1.32, F109 1.32, F108 1.32, F106 1.34", "F106": "C105 1.34"}, "bader_charges_e": {"Ta79": 2.0, "C105": 2.65, "F106": -0.69, "sum over the atoms from the gas": -0.05}, "work_function_eV": 3.44, "dipole_e_Å": -0.1}, {"state": "the saddle", "is": "a saddle", "energy_eV": 0.71, "lengths_Å": {"F106–C105": 1.78, "Ta79–F106": 2.13}, "imaginary_wavenumber_per_cm": 534, "bonded_neighbours_Å": {"Ta79": "F106 2.13, C66 2.19, C104 2.23, C92 2.24, C101 2.24, C102 2.25", "C105": "F109 1.30, F107 1.30, F108 1.31, F106 1.78", "F106": "C105 1.78, Ta79 2.13"}, "bader_charges_e": {"Ta79": 2.16, "C105": 2.28, "F106": -0.63, "sum over the atoms from the gas": -0.38}, "moments_muB": {"cell": 0.54, "Ta79": 0.04, "C105": 0.25, "F106": 0.06}, "work_function_eV": 3.52, "dipole_e_Å": -0.15}, {"state": "the path's end", "is": "a minimum", "energy_eV": -3.18, "lengths_Å": {"F106–C105": 3.14, "Ta79–F106": 1.9}, "bonded_neighbours_Å": {"Ta79": "F106 1.90, C101 2.22, C102 2.23, C104 2.26, C92 2.27, C66 2.33", "C105": "F109 1.31, F107 1.31, Ta83 2.16", "F106": "Ta79 1.90"}, "bader_charges_e": {"Ta79": 2.35, "C105": 1.07, "F106": -0.7, "sum over the atoms from the gas": -1.68}, "work_function_eV": 4.35, "dipole_e_Å": -0.75, "other_bonds_since_the_reactants": "Ta83–C105 and Ta87–F108 formed, and C105–F108 parted"}]}, "structures": {"about": "Positions in Å of the reacting groups and the atoms that hold them, with the vacuum along +z. The minima and saddles are r²SCAN+rVV10's. The slab is periodic in its plane, so two bonded atoms may be printed a cell apart.", "the path's start": "C66 9.61 8.74 10.46; Ta79 9.61 8.74 12.54; Ta83 12.23 6.99 12.54; Ta87 14.85 5.24 12.54; C92 11.79 9.17 12.72; C101 7.42 8.30 12.72; C102 9.17 10.92 12.72; C104 10.04 6.55 12.72; C105 10.02 7.65 16.14; F106 9.68 8.69 15.37; F107 9.16 6.67 15.96; F108 11.24 7.25 15.83; F109 10.00 8.04 17.41", "the saddle": "C66 9.61 8.74 10.47; Ta79 9.61 8.73 12.66; Ta83 12.23 6.98 12.54; Ta87 14.85 5.24 12.54; C92 11.80 9.17 12.70; C101 7.41 8.29 12.70; C102 9.17 10.93 12.71; C104 10.04 6.54 12.71; C105 10.23 7.60 15.97; F106 9.61 8.77 14.79; F107 9.43 6.57 15.96; F108 11.46 7.27 15.63; F109 10.20 8.24 17.10", "the path's end": "C66 9.61 8.73 10.50; Ta79 9.59 8.74 12.83; Ta83 12.23 6.99 12.68; Ta87 14.87 5.23 12.83; C92 11.81 9.20 12.69; C101 7.42 8.29 12.69; C102 9.17 10.93 12.69; C104 10.02 6.53 12.69; C105 12.22 6.98 14.84; F106 9.61 8.73 14.73; F107 11.63 6.10 15.62; F108 14.84 5.24 14.73; F109 12.80 7.85 15.63"}, "notes_on_the_results": {"doubts": ["By the path's end, C105–F108 parted too. The search didn't ask for that, and the energies include it."]}, "run_times": ["search for the step's paths with the learned potential PET-MAD and D3(BJ) (109 atoms): 1,585 s on 16 vCPUs (Intel Xeon).", "starts for a second search with the learned potential PET-MAD and D3(BJ) (109 atoms): 644 s on 8 vCPUs (AMD EPYC).", "searches for saddles and their ends with a learned potential, and not DFT (109 atoms): 60 s on one shared H100.", "single points on a second search's paths with the learned potential PET-MAD and D3(BJ) (109 atoms): 24 s on 4 vCPUs (AMD EPYC).", "r²SCAN+rVV10 relaxation, with the learned potential PET-MAD choosing the steps, 13 runs (104 to 109 atoms): 489 to 2,387 s each on 32 vCPUs (AMD EPYC, AMD EPYC 9755, Intel Xeon, Intel Xeon 6975P-C).", "r²SCAN+rVV10 single point, with a search for lower electronic states, 14 runs (104 to 109 atoms): 1,111 to 3,729 s each on 32 vCPUs (AMD EPYC, AMD EPYC 9755, Intel Xeon, Intel Xeon 6975P-C).", "r²SCAN+rVV10 relaxation of a molecule in the DFT code, with the learned potential PET-MAD choosing the steps (5 atoms): 15 s on 8 vCPUs (AMD EPYC).", "r²SCAN+rVV10 single point of a molecule in the DFT code, with a search for lower electronic states (5 atoms): 16 s on 8 vCPUs (AMD EPYC).", "r²SCAN+rVV10 search for saddles and their ends in the DFT code, with the learned potential PET-MAD choosing the steps, 2 runs (109 atoms): 18,996 to 33,021 s each on 32 vCPUs (AMD EPYC, Intel Xeon).", "a run of the DFT code that needed more memory (109 atoms): 8,572 s on 60 vCPUs (AMD EPYC).", "r²SCAN+rVV10 single point, with a search for lower electronic states, 5 runs (109 atoms): 784 to 1,512 s each on 60 vCPUs (AMD EPYC, Intel Xeon).", "a run of the DFT code that needed more memory, 2 runs (109 atoms): 1,613 to 2,784 s each on 32 vCPUs (AMD EPYC 9755, Intel Xeon 6975P-C).", "rev-vdW-DF2 single point, with a search for lower electronic states, 2 runs (104 to 109 atoms): 994 to 1,043 s each on 32 vCPUs (AMD EPYC 9755, Intel Xeon).", "RPBE single point, with a search for lower electronic states, 2 runs (104 to 109 atoms): 731 to 760 s each on 32 vCPUs (Intel Xeon, Intel Xeon 6975P-C).", "rev-vdW-DF2 single point of a molecule in the DFT code, with a search for lower electronic states (5 atoms): 10 s on 8 vCPUs (AMD EPYC).", "RPBE single point of a molecule in the DFT code, with a search for lower electronic states (5 atoms): 5 s on 8 vCPUs (AMD EPYC).", "rev-vdW-DF2 single points on 3 structures in the DFT code, with a search for lower electronic states (109 atoms): 1,473 s on 60 vCPUs (Intel Xeon).", "RPBE single points on 3 structures in the DFT code, with a search for lower electronic states (109 atoms): 1,924 s on 60 vCPUs (AMD EPYC).", "r²SCAN+rVV10 force constants by finite differences in the DFT code, 2 runs (109 atoms): 7,846 to 8,816 s each on 60 vCPUs (AMD EPYC).", "r²SCAN+rVV10 force constants by finite differences in the DFT code (5 atoms): 65 s on 8 vCPUs (AMD EPYC).", "r²SCAN+rVV10 force constants by finite differences in the DFT code, 2 runs (104 to 109 atoms): 3,562 to 8,207 s each on 32 vCPUs (Intel Xeon, Intel Xeon 6975P-C)."]}